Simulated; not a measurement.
{"formula": "In4AsP3", "space_group": "P-43m", "property": "a dopant's or impurity's charge states, levels and formation energy", "of": {"defect": "Te on P's site"}, "series": ["Guests on P's site in In4AsP3 (P-43m)", "Te on P's site in different crystals"], "results": {"r²SCAN+rVV10": {"method": {"name": "r²SCAN+rVV10 supercell at one k-point, searched from several starting structures in PBEsol, corrected for its size, and set against HSE06's band edges, with the energies of the states that are stable or nearly so from a larger supercell of 96 atoms at four k-points", "program": "VASP 6.6.1 for the supercells and the alignment of the band edges, and our DFT code for the host's permittivities, gap in HSE06 and competing phases, with our own scripts for the search, the relaxations and the size correction", "known_error": "As it's run here, 16 levels of single donors were 0.12 eV from measured ones on average, or 39% of their mean depth. It gave no value for 4 more, which may be the harder ones. The tests of the method as it's run here weren't blind: the calculation, and our rules for which values count, were refined after results on those cases had been seen, though nothing was fitted to them. With earlier builds and no larger supercell, a blind test missed our pass mark on 20 donors, whose depths were 0.15 eV from measured ones on average (75% of the mean depth). Formation energies were checked only for 8 interstitial 3d metals in Si, and were 0.43 eV (16%) from measured ones on average, and mostly too low.", "formation_energies": "They are VASP's, all lowered by 0.01 eV, which is our DFT code's difference from it on single points at a charge of +1, each with its own elements. That is because VASP's PAW files here are lighter."}, "values": {"host_band_gap_in_HSE06_eV": 1.15, "stable_charges": [1, 0], "transition_levels": [{"charges": "+1/0", "rests_on": "a hydrogen-like model with r²SCAN's band mass", "above_valence_band_eV": 1.14, "below_conduction_band_eV": 0.01, "kind": "shallow donor"}], "formation_energy_with_fermi_level_at_valence_band_top_eV": {"+1": -0.59, "0": 0.55}, "formation_energy_with_fermi_level_in_mid_gap_eV": -0.01, "growth_for_these_energies": {"favours_the_defect": "most", "chemical_potentials_from_elements_at_0_K_eV": {"Te": -0.88, "P": -0.7}, "in_equilibrium_with": ["solid InP from the Materials Project", "solid InTe (structure by analogy)"]}}, "bader_charges": {"method": "Bader's partition of r²SCAN+rVV10's density in our DFT code, on VASP's structures and spins, in units of e. They are usually much smaller than formal charges.", "by_the_cell's_charge": {"+1": {"guest": -0.65, "atom_that_it_replaces": -0.96, "nearest_neighbours": [{"element": "In", "count": 4, "mean_charge": 0.91, "in_the_perfect_crystal": 0.93}]}}}, "second_code": {"method": "Our DFT code repeated the stable states in r²SCAN+rVV10 as single points on VASP's structures and spins, with its own PAW files and its own energies of the elements. It then searched each for a lower electronic state, with the spin free and the atoms held. The structures, the band edges, any change in a larger supercell and any hydrogen-like estimate are taken from the first calculation, so those aren't checked.", "formation_energy_from_the_elements_in_mid_gap": {"VASP_eV": -0.18, "dft_eV": -0.18, "difference_as_percent": -4.0}, "search_by_charge": {"+1": "It found no state more than 0.05 eV lower."}}}, "HSE06": {"method": {"name": "HSE06 supercell at one k-point, with the atoms relaxed from where r²SCAN+rVV10 left them after a search in PBEsol, and corrected for its size, with r²SCAN+rVV10's changes of energy in a larger supercell of 96 atoms at four k-points", "program": "Our DFT code, after the semilocal runs in VASP 6.6.1, with our own scripts for the search, the relaxations and the size correction", "known_error": "As it's run here, 19 levels of single donors were 0.10 eV from measured ones on average, or 32% of their mean depth. It gave no value for 1 more, which may be the harder ones. The tests of the method as it's run here weren't blind: the calculation, and our rules for which values count, were refined after results on those cases had been seen, though nothing was fitted to them. With an earlier build of VASP, no larger supercell and the atoms held, a blind test missed our pass mark on 20 donors, whose depths were 0.13 eV from measured ones on average (59% of the mean depth)."}, "values": {"host_band_gap_eV": 1.15, "stable_charges": [1, 0], "transition_levels": [{"charges": "+1/0", "rests_on": "a hydrogen-like model with r²SCAN's band mass", "above_valence_band_eV": 1.15, "below_conduction_band_eV": 0.0, "kind": "shallow donor"}]}}, "DD-RSH-CAM": {"method": {"name": "DD-RSH-CAM supercell at one k-point, with the atoms relaxed from where r²SCAN+rVV10 left them after a search in PBEsol, and corrected for its size, with r²SCAN+rVV10's changes of energy in a larger supercell of 96 atoms at four k-points", "program": "Our DFT code, after the semilocal runs in VASP 6.6.1, with our own scripts for the search, the relaxations and the size correction", "known_error": "As it's run here, 20 levels of single donors were 0.15 eV from measured ones on average, or 50% of their mean depth, and mostly too deep. The tests of the method as it's run here weren't blind: the calculation, and our rules for which values count, were refined after results on those cases had been seen, though nothing was fitted to them. With an earlier build of VASP, no larger supercell and the atoms held, a blind test missed our pass mark on 17 donors, whose depths were 0.19 eV from measured ones on average (79% of the mean depth)."}, "values": {"host_band_gap_eV": 1.18, "stable_charges": [1, 0], "transition_levels": [{"charges": "+1/0", "rests_on": "a hydrogen-like model with r²SCAN's band mass", "above_valence_band_eV": 1.18, "below_conduction_band_eV": 0.0, "kind": "shallow donor"}]}}}, "agreement": "The functionals r²SCAN+rVV10, HSE06 and DD-RSH-CAM agree that this defect can turn positive (a donor level), and that it is stable at a charge of +1 and 0. A level counts here however deep it is, and needn't dope the crystal. The one level that can be compared is (+1/0): r²SCAN+rVV10, HSE06 and DD-RSH-CAM make it shallow by the same hydrogen-like model, and differ by 1% of the gap. These results aren't independent: the hybrids start from r²SCAN+rVV10's structures and spins, or from each other's, and try no other charge, and r²SCAN+rVV10 takes HSE06's band edges.", "formation_energy_from_the_elements_in_mid_gap": {"about": "The guest comes from its element at 0 K, and any atom that it replaces returns to its own, so no compound limits their chemical potentials. The Fermi level is in the middle of HSE06's gap, and each method has its own lowest charge there. The elements have r²SCAN's structures and magnetic orders in each method, but for weak moments and moves worth under 0.05 eV, and any change that r²SCAN found in a larger supercell is added in each. Unless it's noted otherwise, the r²SCAN and rev-vdW-DF2 values are VASP's, shifted by our DFT code's difference from it on single points in r²SCAN. The HSE06 value comes from the same code and supercells as its levels, with no dispersion forces. The rev-vdW-DF2 value comes from single points in VASP on r²SCAN's structures and spins, at each charge within 0.5 eV of the lowest in r²SCAN. HSE06's and rev-vdW-DF2's formation energies haven't been checked against measurements.", "r²SCAN+rVV10": {"program": "VASP, shifted towards our DFT code", "charge": 1, "energy_eV": -0.18}, "HSE06": {"program": "our DFT code", "charge": 1, "energy_eV": -0.21, "by_charge_with_fermi_level_at_valence_band_top_eV": {"+1": -0.79}}, "rev-vdW-DF2": {"program": "VASP, shifted towards our DFT code", "charge": 1, "energy_eV": 0.0}, "agreement": {"on_the_sign": "too near zero to tell", "spread_eV": 0.21, "spread_as_percent_of_the_mean_size": 162}}, "explaining_quantities": {"about": "These are for the first supercell, and the charges that came out stable, except those whose energy is only an estimate. Each functional relaxes from the last one's structure, and stops once it's predicted to gain under 8 meV more (16 in r²SCAN, after its first step), so distances may be a few hundredths of an Å off its own minimum, or still the last one's. One k-point can split bonds that should be equal, by as much as 6% for a soft centre in a narrow gap, and so a splitting of that size doesn't show a real distortion. A guest's move off its site may be false too. Orbitals are Kohn–Sham ones at the supercell's one k-point, which misses the band edges, and count from that functional's own valence-band top with no correction for the cell's charge, so they aren't transition levels. The nearest atoms needn't all be bonded.", "host_band_edges_on_r²SCAN+rVV10's_structure_with_the_mean_potentials_aligned": {"r²SCAN+rVV10": {"valence_band_top_eV": 0.0, "conduction_band_bottom_eV": 0.81}, "HSE06": {"valence_band_top_eV": -0.21, "conduction_band_bottom_eV": 0.93}}, "host_static_permittivity_in_r²SCAN_principal_values": [13.2, 13.2, 13.2], "r²SCAN+rVV10": {"moments_and_shares": "within VASP's atomic spheres", "nearest_atoms_of_the_replaced_atom_Å": {"In": [2.56, 2.56, 2.56, 2.56]}, "by_charge": {"+1": {"no_atom_moved_in_this_functional": true, "nearest_atoms_Å": {"In": [2.84, 2.84, 2.84, 2.84]}, "guest_off_its_site_Å": 0.02, "largest_move_of_a_host_atom_Å": 0.3, "the_cell's_moment_μB": 0, "highest_filled_orbital": {"eV": -0.65, "percent_on_the_guest": 2}, "lowest_empty_orbital": {"eV": 2.04, "percent_on_the_guest": 1}}}}, "HSE06": {"moments_and_shares": "Hirshfeld's and Voronoi's, in our DFT code", "nearest_atoms_of_the_replaced_atom_Å": {"In": [2.56, 2.56, 2.56, 2.56]}, "by_charge": {"+1": {"nearest_atoms_Å": {"In": [2.84, 2.85, 2.85, 2.85]}, "guest_off_its_site_Å": 0.01, "largest_move_of_a_host_atom_Å": 0.3, "the_cell's_moment_μB": 0, "highest_filled_orbital": {"eV": -0.69, "percent_on_the_guest": 2}, "lowest_empty_orbital": {"eV": 2.45, "percent_on_the_guest": 1}}}}, "DD-RSH-CAM": {"moments_and_shares": "Hirshfeld's and Voronoi's, in our DFT code", "nearest_atoms_of_the_replaced_atom_Å": {"In": [2.56, 2.56, 2.56, 2.56]}, "by_charge": {"+1": {"nearest_atoms_Å": {"In": [2.84, 2.85, 2.85, 2.85]}, "guest_off_its_site_Å": 0.01, "largest_move_of_a_host_atom_Å": 0.3, "the_cell's_moment_μB": 0, "highest_filled_orbital": {"eV": -0.68, "percent_on_the_guest": 2}, "lowest_empty_orbital": {"eV": 2.49, "percent_on_the_guest": 2}}}}}, "structure": {"host": {"relaxed_in": "r²SCAN+rVV10", "relaxed_by": "our DFT code", "cell": {"a": 5.934}, "sites": [["In", "4e", 0.2539, 0.2539, 0.2539], ["As", "1a", 0, 0, 0], ["P", "3c", 0, 0.5, 0.5]], "starting_structure": "an ordered model of a disordered alloy, made by putting other elements into a structure from the Materials Project or the Crystallography Open Database and relaxing it with the learned potential PET-OMat"}, "defect_in_r²SCAN+rVV10": {"supercell_vectors_Å": [[-5.934, -5.934, 5.934], [-5.934, 5.934, 5.934], [-5.934, 0.0, -11.868]], "the_16_nearest_atoms_from_the_guest_by_charge_Å": {"+1": [["In", 1.68, -1.62, -1.61], ["In", 1.67, 1.63, 1.63], ["In", -1.69, 1.63, -1.61], ["In", -1.67, -1.62, 1.63], ["As", -0.03, -2.99, -2.98], ["P", 3.0, 0.03, -2.98], ["As", 0.01, 3.01, -2.99], ["As", 0.03, -2.99, 3.01], ["P", 3.01, -2.99, 0.03], ["P", -3.02, -0.02, -2.99], ["P", 3.0, -0.01, 3.01], ["P", -3.02, -2.99, -0.01], ["P", 3.0, 3.01, -0.02], ["P", -3.01, 0.03, 3.0], ["As", -0.03, 3.01, 3.01], ["P", -3.02, 3.01, 0.04]]}}}, "notes": {"on all the methods": ["Charges from +3 to −1 were calculated, in a supercell of 48 atoms whose images lie 10.3 Å apart. There, at one mean-value k-point, away from Γ, VASP relaxed 20 defect structures with PBEsol, and then, with r²SCAN+rVV10, the best at each charge that the defect held. A relaxation stops, often at its first step in the second functional, once it is predicted to gain under 4 meV more in the first or 8 meV in the second (16 after its first step), and that gain is counted. One that runs out of steps may have up to 50 meV left. The size correction (after Kumagai and Oba) uses a static permittivity of 13.2. Of the structures in PBEsol, 4 began from random distortions, at a charge of +1. Where PBEsol left other forms near the best there, the lowest few were relaxed in r²SCAN+rVV10 too. Last, one in PBEsol began from the best structure of a nearby charge. That stage found no clearly lower state that is counted.", "Only the nearest neighbours are listed, so longer bonds may be left out.", "Every value leaves out spin–orbit coupling, which in r²SCAN+rVV10 narrows the host's gap by 0.05 eV (6%).", "The host was relaxed with its symmetry kept. On a coarser k-mesh that both codes took, VASP's gap with the supercell's PAW files differs from our DFT code's in HSE06 by −0.004 eV (−0.3%), and in DD-RSH-CAM by −0.033 eV (−2.8%).", "DD-RSH-CAM's share of exact exchange comes from the electronic permittivity in r²SCAN, and wasn't made self-consistent. Fitted to the screening in the random-phase approximation on r²SCAN's bands, its inverse range is 1.20 Å⁻¹.", "The search can still miss a lower structure. In 91 settled defects of a random sample, twelve further random starting structures at each charge that they held lowered the least energy at some Fermi level by over 0.1 eV in 11, in r²SCAN's first supercell. The median of those falls was 0.4 eV (17% of the gap), and the largest 1.9 eV. Counting unstable charges too, 27 of 424 states fell by over 0.1 eV. This record's values include no such further random structures.", "To scale any error here, 0.1 eV is 8.7% of this crystal's gap in HSE06. The tests and other runs of ours that the methods' notes cite mostly used earlier builds of the programs."], "on r²SCAN+rVV10": ["Aligned by the mean electrostatic potential, HSE06's valence-band top lies 0.21 eV below r²SCAN+rVV10's, and its conduction-band bottom 0.12 eV above r²SCAN+rVV10's, whose gap is 0.81 eV with the supercell's settings. Unless it is said below, a deep level stays put while those edges move, so its depth changes by that edge's shift.", "With r²SCAN+rVV10, VASP also relaxed the states that are stable or nearly so in a larger supercell, of 96 atoms whose images lie 14.5 Å apart, and corrected them likewise. That changed their energies by −0.01 eV at +1. In that cell they and the perfect crystal were last relaxed with four k-points in place of one, which by itself changed their energies by up to 0.01 eV. The results include those changes, while the structures are the first cell's. Any other charge takes the change of the nearest one that was repeated. Counting from the valence-band top, the first cell alone gave (+1/0) shallow, under 0.01 eV from the conduction-band bottom by a hydrogen-like model.", "The level (+1/0) is shallow: no deeper state of its electron was found by a search that began in PBEsol, and a hydrogen-like model with a calculated band mass of 0.083 free-electron masses binds it by under 0.01 eV.", "At a charge of +1, it has 4 In at 2.84 Å, where P had 4 In at 2.56 Å.", "These energies put the crystal 4 meV per atom above its competing phases of other formulas, which is within the functional's error, so it is taken as level with them, which narrows the chemical potentials' range or fixes them.", "With the Fermi level at the valence-band top, the formation energy is 1.92 eV at a charge of +3 and 3.58 eV at −1. By these runs those charges are never stable, and in a larger cell the defect may not keep them.", "With the Fermi level less than 0.59 eV above the valence-band top its energy is below zero, so it would form until it had pushed the Fermi level back.", "The chemical potentials rest on energies at 0 K in r²SCAN+rVV10, by our DFT code, of the elements, the host and any competing phases, each relaxed within its symmetry and searched for lower magnetic states in small cells. Those phases were picked from lists of known and predicted crystals by earlier calculations and learned potentials' estimates, so one may have been missed. Unmeasured cells that seem to be only the host with a little of the guest weren't counted.", "The formation energy depends only on the difference between the two chemical potentials, and other pairs may give the same."], "on HSE06": ["Our DFT code then relaxed the perfect cell and four of the defect's structures in HSE06, on the same lattice but without dispersion forces. The perfect cell's atoms hardly moved. The valence-band top and the gap of 1.15 eV are HSE06's by our DFT code for the crystal's own cell, whose atoms were relaxed likewise, but on a k-mesh and with its symmetry kept. That hardly changed the gap.", "At each structure's end our DFT code searched for a lower electronic state, with the net spin free. The atoms were held in that search, so it can miss a state that is lower only once they have moved. For the states that count it found none more than 0.03 eV lower.", "With r²SCAN+rVV10, VASP also relaxed the states that are stable or nearly so in a larger supercell, of 96 atoms whose images lie 14.5 Å apart, and corrected them likewise. That changed their energies by −0.01 eV at +1. In that cell they and the perfect crystal were last relaxed with four k-points in place of one, which by itself changed their energies by up to 0.01 eV. HSE06 wasn't run in that cell, and its energies at those charges are given the same changes. Any other charge takes the change of the nearest one that was repeated.", "As the Fermi level rises through the gap, the defect's charge goes from +1 to 0. (+1/0) is shallow: no deeper state of its electron was found, and a hydrogen-like model with a calculated band mass of 0.083 free-electron masses binds it by under 0.01 eV. No negative state was found to be stable in the gap.", "Counting from the valence-band top, the study from r²SCAN+rVV10's energies, in the same gap, has (+1/0) shallow, under 0.01 eV from the conduction-band bottom by a hydrogen-like model.", "At a charge of +1, it has 4 In at 2.85 Å, where P had 4 In at 2.56 Å.", "In HSE06 some of the charge is in a band at a charge of 0, so that state is left out.", "The defect's own relaxation in HSE06 gained 0.02 eV at +3, 0.00 eV at +1 and 0.01 eV at −1.", "These further numbers aren't settled. A state at a charge of 0 isn't counted, since some of the charge is in a band. If it is counted, then by HSE06's own states, at +3, +1, 0 and −1, (+1/0) lies 1.07 eV inside the conduction band. The energy of so spread an electron depends on the cell. At its one k-point, the perfect crystal's lowest empty level lies 1.42 eV above the conduction-band bottom, and the electron gains up to 0.10 eV by exchange with itself.", "A shallow level's depth isn't the hybrid's own, since the model takes the mass and permittivity that the study in r²SCAN used."], "on DD-RSH-CAM": ["Our DFT code then relaxed the perfect cell and four of the defect's structures in DD-RSH-CAM, on the same lattice but without dispersion forces. The perfect cell's atoms hardly moved. The valence-band top and the gap of 1.18 eV are DD-RSH-CAM's by our DFT code for the crystal's own cell, whose atoms were relaxed likewise, but on a k-mesh and with its symmetry kept. That hardly changed the gap. DD-RSH-CAM's share of exact exchange falls from 100% at short range to 10% at long range, which is the inverse of the crystal's electronic permittivity, and is half way between at 0.4 Å.", "At each structure's end our DFT code searched for a lower electronic state, with the net spin free. The atoms were held in that search, so it can miss a state that is lower only once they have moved. For the states that count it found none more than 0.03 eV lower.", "With r²SCAN+rVV10, VASP also relaxed the states that are stable or nearly so in a larger supercell, of 96 atoms whose images lie 14.5 Å apart, and corrected them likewise. That changed their energies by −0.01 eV at +1. In that cell they and the perfect crystal were last relaxed with four k-points in place of one, which by itself changed their energies by up to 0.01 eV. DD-RSH-CAM wasn't run in that cell, and its energies at those charges are given the same changes. Any other charge takes the change of the nearest one that was repeated.", "As the Fermi level rises through the gap, the defect's charge goes from +1 to 0. (+1/0) is shallow: no deeper state of its electron was found, and a hydrogen-like model with a calculated band mass of 0.083 free-electron masses binds it by under 0.01 eV. No negative state was found to be stable in the gap.", "Counting from the valence-band top, the study from r²SCAN+rVV10's energies, in HSE06's gap of 1.1 eV, has (+1/0) shallow, under 0.01 eV from the conduction-band bottom by a hydrogen-like model.", "At a charge of +1, it has 4 In at 2.85 Å, where P had 4 In at 2.56 Å.", "In DD-RSH-CAM some of the charge is in a band at a charge of 0, so that state is left out.", "The defect's own relaxation in DD-RSH-CAM gained 0.01 eV at +3, 0.00 eV at +1 and 0.01 eV at −1.", "These further numbers aren't settled. A state at a charge of 0 isn't counted, since some of the charge is in a band. If it is counted, then by DD-RSH-CAM's own states, at +3, +1, 0 and −1, (+1/0) lies 1.01 eV inside the conduction band. The energy of so spread an electron depends on the cell. At its one k-point, the perfect crystal's lowest empty level lies 1.43 eV above the conduction-band bottom, and the electron gains up to 0.17 eV by exchange with itself.", "A shallow level's depth isn't the hybrid's own, since the model takes the mass and permittivity that the study in r²SCAN used."]}, "run_times": ["HSE06 single point, with a search for lower states, in our DFT code (48 atoms): 139 s on 8 vCPUs (AMD EPYC).", "HSE06 relaxation, with a search for lower states, in our DFT code, 5 runs (48 atoms): 65 to 288 s each on 8 vCPUs (AMD EPYC).", "HSE06 band edges of the host in our DFT code (8 atoms): 8 s on 16 vCPUs (AMD EPYC).", "HSE06 relaxation of the host's own cell in our DFT code (8 atoms): 31 s on 8 vCPUs (Intel Xeon).", "HSE06 band edges of the host in our DFT code (8 atoms): 15 s on 8 vCPUs (AMD EPYC).", "DD-RSH-CAM single point, with a search for lower states, in our DFT code (48 atoms): 132 s on 8 vCPUs (AMD EPYC).", "DD-RSH-CAM relaxation, with a search for lower states, in our DFT code, 5 runs (48 atoms): 64 to 341 s each on 8 vCPUs (AMD EPYC, Intel Xeon).", "DD-RSH-CAM band edges of the host in our DFT code (8 atoms): 11 s on 16 vCPUs (AMD EPYC).", "DD-RSH-CAM relaxation of the host's own cell in our DFT code (8 atoms): 18 s on 8 vCPUs (AMD EPYC).", "DD-RSH-CAM band edges of the host in our DFT code (8 atoms): 14 s on 8 vCPUs (AMD EPYC).", "HSE06 single point of a reference in our DFT code, 2 runs (3 to 4 atoms): 9 to 22 s each on 8 vCPUs (AMD EPYC).", "r²SCAN+rVV10 single point, with a search for lower states, in our DFT code, 2 runs (48 atoms): 34 to 53 s each on 8 vCPUs (AMD EPYC, Intel Xeon).", "r²SCAN+rVV10 single point of a reference in our DFT code, 2 runs (3 to 4 atoms): 6 to 12 s each on 8 vCPUs (AMD EPYC, Intel Xeon)."]}